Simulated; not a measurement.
{"formula": "Ca3GeSe4", "space_group": "Pmm2", "property": "relaxed structure and formation energy", "method": {"name": "r²SCAN+rVV10", "program": "dft", "known_error": "On compounds with a large volume per atom in our tests, it missed measured formation enthalpies by 0.06 eV per atom and volumes by 1.7% on average. Its competing phases and elements may have used any of our builds. Put on one zero, their energies agreed within 0.13 meV per atom in nine of ten, but about one magnetic run in fifty ended in another state."}, "notes": ["The hull is built from a list of measured and predicted phases of these elements, in the same method. Most of those were relaxed by a learned potential and then loosely by DFT, which in a few left the potential's cell as it was.", "A label such as Ca1 counts that element's sites, in the structure's order.", "The formation energy is relative to fcc Ca, diamond Ge and trigonal Se.", "Our list of phases has no other structure of this formula, so none was compared.", "The gap in r²SCAN+rVV10 is typically 20 to 30% too narrow, by our tests."], "structure": {"cell": {"a": 4.109, "b": 11.747, "c": 4.18}, "sites": [["Ca", "1a", 0, 0, 0], ["Ca", "2h", 0.5, 0.2519, 0.4945], ["Ge", "1b", 0, 0.5, 0.0365], ["Se", "1c", 0.5, 0, 0.4998], ["Se", "1d", 0.5, 0.5, 0.4382], ["Se", "2g", 0, 0.2538, 0.9961]], "relaxed_in": "r²SCAN+rVV10", "before_relaxation": {"source": "a calculated one from the Open Quantum Materials Database", "space_group": "Pm", "cell": {"a": 4.207, "b": 4.152, "c": 11.834, "beta": 90.4}, "sites": [["Ca", "1a", 0, 0, 0], ["Ca", "1a", 0.0247, 0, 0.5035], ["Ca", "1b", 0.5028, 0.5, 0.2535], ["Ge", "1b", 0.4861, 0.5, 0.752], ["Se", "1a", 0.0019, 0, 0.2519], ["Se", "1a", 0.08, 0, 0.7511], ["Se", "1b", 0.4992, 0.5, 0.9995], ["Se", "1b", 0.523, 0.5, 0.5062]]}}, "values": {"formation_energy_eV_per_atom": -1.777, "energy_above_hull_meV_per_atom": 36, "cohesive_energy_eV_per_atom": 4.47, "band_gap_eV": 1.26, "gap_is_direct": true, "least_direct_gap_eV": 1.26, "density_g_per_cm3": 4.19, "volume_Å3_per_atom": 25.22, "magnetic_order": "none", "dimensions_of_bonding": 3, "is_polar": true, "nearest_neighbours_Å": {"Ge–Se": 2.65, "Ca–Se": 2.92}, "neighbours": {"Ca1": "6 Se (4 at 2.93 and 2 at 2.98 Å) [CaSe₆ octahedron]", "Ca2": "6 Se at 2.92 to 2.96 Å [CaSe₆ octahedron, angles 86 to 93°]", "Ge": "6 Se (2 at 2.65, 2 at 2.90 and 2 at 3.24 Å)", "Se1": "6 Ca (4 at 2.93 and 2 at 2.96 Å)", "Se2": "4 Ge (2 at 2.65 and 2 at 3.24 Å) and 2 Ca at 2.92 Å", "Se3": "1 Ge at 2.90 Å and 5 Ca (2 at 2.93, 2 at 2.94 and 1 at 2.98 Å)"}, "lowest_mixture_of_other_formulas": [{"formula": "CaSe", "space_group": "Fm-3m", "share_of_atoms": 0.75, "formation_energy_eV_per_atom": -2.337, "structure_is_from": "the Materials Project"}, {"formula": "GeSe", "space_group": "R-3m", "share_of_atoms": 0.25, "formation_energy_eV_per_atom": -0.242, "structure_is_from": "Alexandria"}], "energy_above_that_mixture_meV_per_atom": 36}, "notes_on_the_results": {"notes": ["DFT reaches this structure both by itself and after a learned potential has taken the relaxation's first steps. No distortion of lower symmetry was looked for, except any that an order of spins or orbitals brings, so the crystal may be unstable against one.", "The crystal's relaxation began in space group Pm with 8 atoms in the primitive cell, and ended within 0.03 Å of the higher symmetry of space group Pmm2.", "Through its 6 Se, Ca1 shares edges with 12 Ca, and corners with 4 Ca (Ca–Se–Ca 180°) and 2 Ge. Through its 6 Se, Ca2 shares edges with 8 Ca and 4 Ge, and corners with 6 Ca (Ca–Se–Ca 171 to 179°). Through its 6 Se, Ge shares edges with 8 Ca and 4 Ge, and corners with 2 Ca and 4 Ge (Ge–Se–Ge 169°).", "The GeSe in the mixture lies 29 meV per atom below a measured form, which is in space group Pnma (COD 1528768).", "The relaxed crystal is itself among the listed phases, one from OQMD.", "No moments survive from a start with parallel spins.", "The band gap is direct, at a point near k = (0.02, 0.01, 0.5). Here k is in the reciprocal axes of the conventional cell."]}, "run_times": {"relaxation_and_ground_state": ["The learned potential PET-MAD, first guess at the structure, which DFT may not use (8 atoms): 13 s on 4 vCPUs (AMD EPYC).", "r²SCAN+rVV10 single point, 2 runs (8 atoms, 50 k-points, spin-polarised): 14 to 21 s each on 4 vCPUs (AMD EPYC).", "r²SCAN+rVV10 relaxation, 2 runs (8 atoms): 16 s (32 k-points, 5 steps) and 30 s (50 k-points, 9 steps) on 4 vCPUs (AMD EPYC).", "r²SCAN+rVV10 relaxation (8 atoms, 196 k-points, 5 steps): 18 s on 16 vCPUs (AMD EPYC).", "r²SCAN+rVV10 single point with band energies (8 atoms, 50 k-points, bands at 91 k-points): 12 s on 16 vCPUs (AMD EPYC).", "r²SCAN+rVV10 single point with band energies, 3 runs (8 atoms, 50 k-points): from 11 s (bands at 14 k-points) to 17 s (bands at 39 k-points) on 4 vCPUs (AMD EPYC), summing to 40 s.", "Together these used 17 vCPU-minutes."]}}